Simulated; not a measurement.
{"formula": "Fe2Ni3Ir2", "space_group": "C2/m", "property": "magnetic moments under pressure", "method": {"name": "r²SCAN, from cells of slightly less and more volume with the shape and atoms relaxed, at 0 K", "program": "dft", "known_error": "In our tests of r²SCAN on three strongly magnetic metals, the net moment's fall with pressure was within 12% of the measured one in two of them, but three times too small in YFe₂, and in 29 crystals whose d ln m/d ln V was 1 or more, another meta-GGA found no magnetic order in half, and typically differed by a factor of two in the rest."}, "notes": ["The values leave out spin–orbit coupling.", "The remaining notes are on the crystal's structure and ground state.", "r²SCAN puts the magnetic metals Cr, Fe and Co too low in energy beside many of their compounds, so one that has been made can seem unstable, most of all where that element is among its competing phases.", "r²SCAN can give a metal moments that are too large, or that the real one lacks, and can choose the wrong order."], "values": {"log_moment_slope_with_log_volume": 0.77, "hydrostatic_bulk_modulus_GPa": 234}, "structure": {"cell": {"a": 8.29, "b": 3.606, "c": 5.762, "beta": 98.18}, "sites": [["Fe", "4i", 0.4266, 0, 0.2717], ["Ni", "2a", 0, 0, 0], ["Ni", "4i", 0.2888, 0, 0.8674], ["Ir", "4i", 0.1408, 0, 0.4224]], "relaxed_in": "r²SCAN", "starting_structure": "a calculated one from the Alexandria database"}, "ground_state": {"method": "r²SCAN", "program": "dft", "energy_above_hull_meV_per_atom": 81, "magnetic_order": "ferromagnetic"}, "notes_on_the_results": {"notes": ["With 2% less and more volume (steps of 0.02 in ln V), and the shape and atoms relaxed, in the same magnetic order, the pressure changes by +4.90 and −4.46 GPa, which is a bulk modulus of 234 GPa. Each 1% of volume changes a by 0.32%, b by 0.33% and c by 0.35%, and the angles too.", "The integral of the spin density's size, which is 1.42 μB per atom, changes by −1.61% when squeezed and by +1.47% when stretched, so d ln m/d ln V is 0.77. The net moment changes by −0.129 and +0.115 μB per formula unit."]}, "run_times": {"this_property": ["r²SCAN relaxation in a fixed cell, 9 runs (7 atoms, 1,120 k-points, spin-polarised): from 17 s (2 steps) to 1.8 min (3 steps) on 16 vCPUs, summing to 6.8 min."]}}